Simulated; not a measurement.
{"formula": "CaBi2Cu2O4Se2", "space_group": "I4/mmm", "property": "relaxed structure and formation energy", "method": {"name": "r²SCAN+rVV10", "program": "dft", "known_error": "On layered crystals in our tests, it missed measured formation enthalpies by 0.08 eV per atom and volumes by 1.9% on average. Its competing phases and elements may have used any of our builds. Put on one zero, their energies agreed within 0.13 meV per atom in nine of ten, but about one magnetic run in fifty ended in another state."}, "notes": ["A learned potential took the relaxation's first steps, and DFT finished it. No distortion of lower symmetry was looked for, except any that an order of spins or orbitals brings, so the crystal may be unstable against one.", "The values with spin–orbit coupling rest on a further run, with no atom moved. All the others leave it out. In our tests on four compounds of Pb, formation energies lay 0.12 eV per atom below measured enthalpies on average without the coupling, and 0.03 below with it.", "The hull is built from a list of measured and predicted phases of these elements, in the same method. Most of those were relaxed by a learned potential and then loosely by DFT, which in a few left the potential's cell as it was.", "In our tests the cohesive energies of 22 transition metals missed by 0.4 eV per atom on average, and a compound carries its elements' errors in proportion.", "Without spin–orbit coupling, which lowers free atoms of Tl, Pb, Bi and Po, the cohesive energy is too high.", "The states at the Fermi level are averaged over about 0.1 eV.", "Our list of phases has no other structure of this formula, so none was compared.", "r²SCAN binds monovalent Cu in oxides too weakly against divalent Cu and the metal, by about 0.1 eV for each Cu atom in our test against measurement. So it makes Cu₂O unstable against CuO and Cu, though the real one is stable."], "structure": {"cell": {"a": 3.839, "c": 25.707}, "sites": [["Ca", "2a", 0, 0, 0], ["Bi", "4e", 0, 0, 0.4038], ["Cu", "4d", 0, 0.5, 0.25], ["O", "8g", 0, 0.5, 0.0571], ["Se", "4e", 0, 0, 0.1921]], "relaxed_in": "r²SCAN+rVV10", "before_relaxation": {"source": "a calculated one from the Alexandria database", "space_group": "I4/mmm", "cell": {"a": 3.894, "c": 26.594}, "sites": [["Ca", "2a", 0, 0, 0], ["Bi", "4e", 0, 0, 0.4047], ["Cu", "4d", 0, 0.5, 0.25], ["O", "8g", 0, 0.5, 0.0564], ["Se", "4e", 0, 0, 0.1935]]}}, "values": {"formation_energy_eV_per_atom": -1.256, "energy_above_hull_meV_per_atom": 53, "cohesive_energy_eV_per_atom": 4.2, "band_gap_eV": 0.0, "states_at_fermi_level_per_eV_per_atom": 0.46, "unenhanced_sommerfeld_coefficient_mJ_per_K2_per_mol_of_atoms": 1.08, "density_g_per_cm3": 7.07, "volume_Å3_per_atom": 17.22, "magnetic_order": "none", "formation_energy_with_spin_orbit_eV_per_atom": -1.185, "band_gap_with_spin_orbit_eV": 0.0, "states_at_fermi_level_with_spin_orbit_per_eV_per_atom": 0.45, "dimensions_of_bonding": 2, "is_polar": false, "nearest_neighbours_Å": {"Bi–O": 2.17, "Ca–O": 2.42, "Cu–Se": 2.43}, "neighbours": {"Ca": "8 O at 2.42 Å [CaO₈ cube]", "Bi": "4 O at 2.17 Å [BiO₄, all to one side, with angles of 78 and 125°]", "Cu": "4 Se at 2.43 Å and 4 Cu at 2.71 Å [CuSe₄ tetrahedron, angles 104 to 112°]", "O": "2 Bi at 2.17 Å (125° apart) and 2 Ca at 2.42 Å", "Se": "4 Cu at 2.43 Å"}, "shortest_distances_of_other_pairs_Å": {"Ca–Bi": 3.67, "Ca–Ca": 3.84, "Bi–Bi": 3.84}, "lowest_mixture_of_other_formulas": [{"formula": "BiCuOSe", "space_group": "P4/nmm", "share_of_atoms": 0.582, "formation_energy_eV_per_atom": -0.765, "structure_is_from": "the Materials Project"}, {"formula": "CaSeO3", "space_group": "P2_1/c", "share_of_atoms": 0.182, "formation_energy_eV_per_atom": -2.093, "structure_is_from": "the Materials Project"}, {"formula": "Ca4Bi6O13", "space_group": "Amm2", "share_of_atoms": 0.139, "formation_energy_eV_per_atom": -2.044, "structure_is_from": "the Materials Project"}, {"formula": "CaO", "space_group": "Fm-3m", "share_of_atoms": 0.061, "formation_energy_eV_per_atom": -3.28, "structure_is_from": "the Materials Project"}, {"formula": "Cu", "share_of_atoms": 0.036}], "energy_above_that_mixture_meV_per_atom": 53}, "notes_on_the_results": {"notes": ["Through its 8 O, Ca shares edges with 4 Ca and 8 Bi. Through its 4 O, Bi shares edges with 4 Ca, and corners with 4 Bi (Bi–O–Bi 125°). Through its 4 Se, Cu shares edges with 4 Cu, and corners with 4 Cu (Cu–Se–Cu 104°).", "The strongest bonds, judged by their lengths, form layers, and the shortest contact between those is Bi–Se at 3.67 Å.", "The formation energy is relative to fcc Ca, rhombohedral Bi, fcc Cu, O₂ molecules and trigonal Se.", "No lower state came from starting with parallel or opposed spins."]}, "run_times": {"relaxation_and_ground_state": ["The learned potential PET-MAD, first guess at the structure, which DFT may not use (11 atoms): 16 s on 4 vCPUs (Intel Xeon).", "r²SCAN+rVV10 single point, 7 runs (11 atoms): from 10 s (49 k-points, spin-polarised) to 19 s (243 k-points, spin-polarised, light settings) on 4 vCPUs, summing to 1.8 min.", "r²SCAN+rVV10 single point, 3 runs (22 atoms, 100 k-points, spin-polarised, light settings): 9 to 15 s each on 16 vCPUs (AMD EPYC), summing to 39 s.", "r²SCAN+rVV10 relaxation, 2 runs (11 atoms): 10 s (484 k-points, 4 steps) and 13 s (200 k-points, 7 steps) on 16 vCPUs (AMD EPYC).", "r²SCAN+rVV10 single point with band energies (11 atoms, 256 k-points, bands at 119 k-points): 13 s on 16 vCPUs (AMD EPYC).", "r²SCAN+rVV10 single point with density of states (11 atoms, 144 k-points, 1,152-point k-mesh for the density of states): 10 s on 16 vCPUs (AMD EPYC).", "r²SCAN+rVV10+SOC single point with density of states (11 atoms, 144 k-points, 1,152-point k-mesh for the density of states): 25 s on 16 vCPUs (AMD EPYC).", "Together these used 37 vCPU-minutes."]}}